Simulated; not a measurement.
{"formula": "Mg4Zn", "space_group": "I4/m", "property": "Bader charges", "method": {"name": "r²SCAN, with Bader's analysis of the density", "program": "our DFT code", "known_error": "In our tests on over 100 crystals, our DFT code's and VASP's mean charges of an element differed by 0.01 e in the median, and by about 0.3 e at most, in perchlorates, where our DFT code's match a calculation with all the electrons."}, "notes": ["A Bader charge is not an oxidation state: in a salt it's usually smaller, and in an alloy it also counts how the atoms share the space.", "Our own script averages the atoms' charges, and gives any maximum of the density on a bond between two like atoms of a non-metal or metalloid to those atoms.", "Electrons between the atoms, as in an electride, count as an atom's unless the density has a maximum there."], "values": {"mean_charges_e": {"Mg": 0.64, "Zn": -2.55}, "mean_basin_volumes_Å3": {"Mg": 15.3, "Zn": 41.1}}, "structure": {"cell": {"a": 7.086, "c": 4.081}, "sites": [["Mg", "8h", 0.2088, 0.4032, 0], ["Zn", "2a", 0, 0, 0]], "relaxed_in": "r²SCAN", "starting_structure": "a calculated one from the Alexandria database"}, "ground_state": {"method": "r²SCAN", "program": "our DFT code", "energy_above_hull_meV_per_atom": 64, "magnetic_order": "none"}, "notes_on_the_results": {"notes": ["The remaining notes are on the crystal's structure and ground state.", "Another structure of this formula, one from Alexandria in space group I4/m too, with much the same sites, lies 23 meV per atom below the crystal."]}, "run_times": {"this_property": ["Our DFT code, r²SCAN single point with Bader charges (5 atoms, 864 k-points): 17 s on 4 vCPUs (AMD EPYC)."]}}